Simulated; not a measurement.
{"step": "CH2NCH* → CH2NC* + H*", "face": "Cu(111)", "about": "Part of a network of reactions for the thermal atomic layer deposition of Cu on itself. The slab was cut from the crystal at rev-vdW-DF2's lattice (a = 3.608 Å), and is 6.2 Å thick, with its lowest 50% of atoms held. In rev-vdW-DF2's tests of this slab with Cl, CO and an adatom, a finer k-mesh than the energies' moved an energy of adsorption by up to 0.02 eV (1.4%), a wider cell (where the site was the same) by 0.03 eV (2.2%), and more held layers by 0.04 eV (3.0%), where the percentages are of those energies' mean size.", "method": "Plane-wave PAW DFT in our DFT code. rev-vdW-DF2 made the structures and vibrations, from starts that learned potentials proposed, and r²SCAN+rVV10, optB88-vdW and RPBE are single points on those structures. optB88-vdW is close kin to rev-vdW-DF2, so their agreement shows little, and RPBE has no dispersion, so it binds large fragments too weakly. A star marks what is adsorbed. Each fragment is alone in its cell on a clean face, where a film that grows is crowded and rough. Energies are electronic, with no zero-point energy unless they say so. The slab is Cu64, with its lowest 32 atoms held, in a cell of 0.90 nm² by 25 Å, with a dipole correction. Its k-mesh is 2×2 shifted for structures and 4×4 shifted for energies, which are extrapolated from a Gaussian smearing of 0.2 eV. Each energy had a search for lower electronic states. rev-vdW-DF2's also tested for a magnet, and the other methods have spin only where it found one. Wavenumbers are with the slab held still, so by the reduced mass the stretch of a bond to one of its atoms is too low, by up to about half where that atom is much the lighter. Reactants and products are each at their lowest found, and apart, from runs that aren't among those timed here. Atoms count as bonded within 1.22 times the sum of their covalent radii plus 0.1 Å, and hollows of different stacking aren't told apart.", "search": "The learned potential PET-MAD began 18 scans and 40 guesses with the bonds half made, and refined the lowest, which it also tried at 24 other places. Another learned potential climbed from 32 copies of the lowest tops. DFT tried 4 of the lowest paths, and a lower one may exist. Moves between sites and conformers are taken to be faster than the step. One calculator jumped between all these structures, which is the likely cause of any warning on its trajectory's energy.", "known_errors": ["Against 15 barriers of small molecules on Ru, Rh, Ir and NiAl, derived from measurements (three are those of functionals that match molecular beams, one of them RPBE), the mean absolute error was 0.41 eV (46% of the mean size) in rev-vdW-DF2, 0.50 (55%) in r²SCAN+rVV10, 0.35 (39%) in optB88-vdW and 0.16 (18%) in RPBE. On average rev-vdW-DF2 put the 7 from the gas 0.56 eV (77%) too low, the 5 splittings on the surface 0.29 eV (31%) too low and the 3 recombinations 0.28 eV (22%) too high. In rev-vdW-DF2, 29 differences between them of over 0.2 eV (0.87 on average) were 58% off, and 86% had the right sign. So rev-vdW-DF2 missed our pass mark (0.2 eV and 25%, with differences under 50% off and 85% right in sign). RPBE met it. Trends between faces are barely tested. No measured case had a halogen, a precursor or a large ligand, or was on Mo or a silicide.", "A random 162 steps were searched again on PET-MAD alone, about three times as hard and from another seed. In rev-vdW-DF2 its top was over 0.1 eV lower (about 14% of a typical barrier) in 24, and that much higher in 11. Only 10 of the lower ones were converged saddles that lead to the products, and those were at most 0.5 eV lower.", "As a test of the program alone, VASP made r²SCAN+rVV10 single points on the same structures for 1099 steps of smaller fragments without spin. Its barriers differed from our DFT code's by a mean 0.004 eV (0.6% of their mean size), and by at most 0.03."], "outcome": "The top is a saddle that was converged on DFT's forces, with a negative curvature along its mode. DFT relaxations from its two sides gave the structures before and after it. Those could stop at 0.05 eV/Å, so either may be a shelf and no true minimum.", "top_above_the_reactants_eV": {"rev-vdW-DF2": 0.87, "r²SCAN+rVV10": 0.88, "optB88-vdW": 0.93, "RPBE": 0.75, "range": "0.18 eV, 21% of their mean size (0.06 eV without RPBE)"}, "reaction_energy_eV": {"rev-vdW-DF2": 0.06, "r²SCAN+rVV10": 0.01, "optB88-vdW": 0.1, "RPBE": -0.1, "range": "0.20 eV, of values near zero (0.09 eV without RPBE)", "signs": "differ, but only by RPBE's"}, "rates": {"about": "By transition-state theory, at kT/h over the highest in free energy of the top and the two sides, with no tunnelling, diffusion or count of equivalent paths. Where two fragments meet, a constant is per site, and is to be multiplied by both coverages. The adsorbate's atoms vibrate harmonically on a rigid slab, with imaginary modes and those under 50 cm⁻¹ raised to that, which understates the entropy of what is loosely bound.", "°C": [200, 300, 400], "forward": {"rev-vdW-DF2_zero_point_change_to_the_top_eV": -0.21, "rev-vdW-DF2_prefactor_over_the_top_at_300_°C_per_s": "7.6e+13", "log10_rate_constant_per_s": {"rev-vdW-DF2": [6.7, 8.1, 9.0], "r²SCAN+rVV10": [6.7, 8.1, 9.0], "optB88-vdW": [6.1, 7.6, 8.6], "RPBE": [8.1, 9.2, 10.0], "range": [2.0, 1.6, 1.4], "range_without_RPBE": [0.6, 0.5, 0.4]}}, "backward": {"rev-vdW-DF2_zero_point_change_to_the_top_eV": -0.06, "rev-vdW-DF2_prefactor_over_the_top_at_300_°C_per_s": "8.6e+12", "log10_rate_constant_per_s": {"rev-vdW-DF2": [4.9, 6.4, 7.4], "r²SCAN+rVV10": [4.3, 5.9, 7.0], "optB88-vdW": [4.7, 6.2, 7.2], "RPBE": [4.5, 6.1, 7.1], "range": [0.6, 0.5, 0.4], "range_without_RPBE": [0.6, 0.5, 0.4]}}}, "in_rev-vdW-DF2": {"apart": {"CH2NCH*": "C to 2 Cu; N to 1 Cu", "CH2NC*": "C to 3 Cu", "H*": "H to 3 Cu"}, "along_the_path": {"before": {"eV_against_the_top_on_the_structures_mesh": -0.92, "parting_C1–H2_Å": 1.1, "bonded": "C to 2 Cu; N to 1 Cu"}, "top": {"eV_against_the_top_on_the_structures_mesh": 0.0, "parting_C1–H2_Å": 1.45, "bonded": "C to 3 Cu; H to 1 Cu"}, "after": {"eV_against_the_top_on_the_structures_mesh": -0.81, "parting_C1–H2_Å": 3.21, "bonded": "C to 2 Cu; H to 3 Cu"}}, "at_the_top": {"bonds_to_the_slab_Å": {"C1–Cu(s)": [2.01, 2.01, 2.01], "H2–Cu(s)": [1.81]}, "own_bonds_Å": {"C1–N3": 1.31, "N3–C4": 1.28, "C4–H5": 1.09, "C4–H6": 1.1}, "bader_charge_e": -0.52, "bader_charges_e": {"C1": 0.12, "H2": -0.09, "N3": -1.27, "C4": 0.62, "H5": 0.06, "H6": 0.04}, "work_function_eV": {"clean": 5.02, "with_it": 4.53}, "d_band_centre_of_the_bonded_atoms_when_clean_eV": -2.44, "largest_move_of_a_slab_atom_Å": 0.16, "wavenumbers_cm-1": "528i 69 78 110 202 265 333 360 627 629 863 1031 1125 1177 1453 1591 2926 3104", "structure_Å": "C1 0.00 0.00 1.38; H2 1.24 -0.69 1.07; N3 -0.18 0.06 2.67; C4 0.47 -0.33 3.71; H5 0.07 -0.15 4.70; H6 1.43 -0.87 3.59; Cu(s) -1.31 0.77 0.07; Cu(s) -0.13 -1.53 0.09; Cu(s) 1.27 0.89 0.10; Cu(s) 2.50 -1.44 0.00"}}, "run_times": ["a search for a fragment's poses with the learned potential PET-MAD (70 atoms): 311 s on 16 vCPUs (AMD EPYC).", "a search for a step's saddles with the learned potential PET-MAD (70 atoms): 1,231 s on 16 vCPUs (Intel Xeon).", "rev-vdW-DF2 search for a saddle and its ends in our DFT code, with the learned potential PET-MAD choosing the steps, 2 runs (70 atoms): 1,011 to 1,738 s each on 16 vCPUs (AMD EPYC, Intel Xeon).", "rev-vdW-DF2 relaxation of a slab in our DFT code (64 atoms): 33 s on 16 vCPUs (AMD EPYC).", "rev-vdW-DF2 single point on a slab in our DFT code, with a search for lower electronic states, 3 runs (64 to 70 atoms): 22 to 431 s each on 16 vCPUs (AMD EPYC).", "r²SCAN+rVV10 single point on a slab in our DFT code, with a search for lower electronic states, 2 runs (64 to 70 atoms): 210 to 231 s each on 16 vCPUs (AMD EPYC).", "optB88-vdW single point on a slab in our DFT code, with a search for lower electronic states, 2 runs (64 to 70 atoms): 61 to 73 s each on 16 vCPUs (AMD EPYC, Intel Xeon).", "RPBE single point on a slab in our DFT code, with a search for lower electronic states, 2 runs (64 to 70 atoms): 50 to 100 s each on 16 vCPUs (AMD EPYC).", "searches for saddles and their ends with a learned potential, and not DFT (70 atoms): 10 s on one shared H100.", "rev-vdW-DF2 force constants of an adsorbate by finite differences in our DFT code (70 atoms): 472 s on 16 vCPUs (AMD EPYC)."]}